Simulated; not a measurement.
{"step": "AlFI* → AlI* + F*", "face": "Al₃Ta(110)", "about": "Part of a network of reactions for the thermal atomic layer deposition of Al3Ta on itself. The slab was cut from the crystal at rev-vdW-DF2's lattice (a = 3.846, c = 8.550 Å), and is 8.1 Å thick, with its lowest 57% of atoms held and Al outermost. In rev-vdW-DF2 it had the lowest surface energy of 23 endings of 9 low-index faces that aren't polar, each in its smallest cell, at chemical potentials midway between those of the film's equilibria with its two neighbouring solids. In rev-vdW-DF2's tests of this slab with Cl, CO and an adatom, a finer k-mesh than the energies' moved an energy of adsorption by up to 0.01 eV (0.7%), a wider cell (where the site was the same) by 0.01 eV (0.6%), and more held layers by 0.04 eV (2.3%), where the percentages are of those energies' mean size.", "method": "Plane-wave PAW DFT in our DFT code. rev-vdW-DF2 made the structures and vibrations, from starts that learned potentials proposed, and r²SCAN+rVV10, optB88-vdW and RPBE are single points on those structures. optB88-vdW is close kin to rev-vdW-DF2, so their agreement shows little, and RPBE has no dispersion, so it binds large fragments too weakly. A star marks what is adsorbed. Each fragment is alone in its cell on a clean face, where a film that grows is crowded and rough. Energies are electronic, with no zero-point energy unless they say so. The slab is Al66Ta18, with its lowest 48 atoms held, in a cell of 1.40 nm² by 25 Å, with a dipole correction. Its k-mesh is 2×2 shifted for structures and 3×3 for energies, which are extrapolated from a Gaussian smearing of 0.2 eV. Each energy had a search for lower electronic states. rev-vdW-DF2's also tested for a magnet, and the other methods have spin only where it found one. Wavenumbers are with the slab held still, so by the reduced mass the stretch of a bond to one of its atoms is too low, by up to about half where that atom is much the lighter. Reactants and products are each at their lowest found, and apart, from runs that aren't among those timed here. Atoms count as bonded within 1.22 times the sum of their covalent radii plus 0.1 Å, and hollows of different stacking aren't told apart.", "search": "The learned potential PET-MAD began 18 scans and 40 guesses with the bonds half made, and refined the lowest, which it also tried at 24 other places. Another learned potential climbed from 32 copies of the lowest tops. DFT tried 3 of the lowest paths, and a lower one may exist. Moves between sites and conformers are taken to be faster than the step. One calculator jumped between all these structures, which is the likely cause of any warning on its trajectory's energy.", "known_errors": ["Against 15 barriers of small molecules on Ru, Rh, Ir and NiAl, derived from measurements (three are those of functionals that match molecular beams, one of them RPBE), the mean absolute error was 0.41 eV (46% of the mean size) in rev-vdW-DF2, 0.50 (55%) in r²SCAN+rVV10, 0.35 (39%) in optB88-vdW and 0.16 (18%) in RPBE. On average rev-vdW-DF2 put the 7 from the gas 0.56 eV (77%) too low, the 5 splittings on the surface 0.29 eV (31%) too low and the 3 recombinations 0.28 eV (22%) too high. In rev-vdW-DF2, 29 differences between them of over 0.2 eV (0.87 on average) were 58% off, and 86% had the right sign. So rev-vdW-DF2 missed our pass mark (0.2 eV and 25%, with differences under 50% off and 85% right in sign). RPBE met it. Trends between faces are barely tested. No measured case had a halogen, a precursor or a large ligand, or was on Mo or a silicide.", "In all 26 whole reactions that were checked against tabulated enthalpies (of metal halides, carbonyls and RuO₄), all four methods put the way from the gaseous precursor to the film too far uphill, by a mean 1.6 to 1.9 eV a molecule (47% to 57% of the mean size). Their spread doesn't show this error, and how it's shared among the steps is unknown.", "A random 162 steps were searched again on PET-MAD alone, about three times as hard and from another seed. In rev-vdW-DF2 its top was over 0.1 eV lower (about 14% of a typical barrier) in 24, and that much higher in 11. Only 10 of the lower ones were converged saddles that lead to the products, and those were at most 0.5 eV lower.", "As a test of the program alone, VASP made r²SCAN+rVV10 single points on the same structures for 1099 steps of smaller fragments without spin. Its barriers differed from our DFT code's by a mean 0.004 eV (0.6% of their mean size), and by at most 0.03."], "outcome": "The top is a saddle that was converged on DFT's forces, with a negative curvature along its mode. DFT relaxations from its two sides gave the structures before and after it. Those could stop at 0.05 eV/Å, so either may be a shelf and no true minimum.", "top_above_the_reactants_eV": {"rev-vdW-DF2": 0.66, "r²SCAN+rVV10": 0.75, "optB88-vdW": 0.67, "RPBE": 0.63, "range": "0.12 eV, 18% of their mean size (0.09 eV without RPBE)"}, "reaction_energy_eV": {"rev-vdW-DF2": 0.55, "r²SCAN+rVV10": 0.73, "optB88-vdW": 0.54, "RPBE": 0.6, "range": "0.19 eV, 31% of their mean size (0.19 eV without RPBE)", "signs": "agree"}, "rates": {"about": "By transition-state theory, at kT/h over the highest in free energy of the top and the two sides, with no tunnelling, diffusion or count of equivalent paths. Where two fragments meet, a constant is per site, and is to be multiplied by both coverages. The adsorbate's atoms vibrate harmonically on a rigid slab, with imaginary modes and those under 50 cm⁻¹ raised to that, which understates the entropy of what is loosely bound.", "°C": [200, 300, 400], "forward": {"rev-vdW-DF2_zero_point_change_to_the_top_eV": -0.02, "rev-vdW-DF2_prefactor_over_the_top_at_300_°C_per_s": "8.4e+12", "log10_rate_constant_per_s": {"rev-vdW-DF2": [6.1, 7.3, 8.2], "r²SCAN+rVV10": [5.1, 6.5, 7.5], "optB88-vdW": [6.0, 7.3, 8.1], "RPBE": [6.4, 7.6, 8.4], "range": [1.3, 1.1, 0.9], "range_without_RPBE": [1.0, 0.8, 0.7]}}, "backward": {"rev-vdW-DF2_zero_point_change_to_the_top_eV": -0.02, "rev-vdW-DF2_prefactor_over_the_top_at_300_°C_per_s": "9.6e+12", "log10_rate_constant_per_s": {"rev-vdW-DF2": [11.9, 12.1, 12.3], "r²SCAN+rVV10": [12.9, 13.0, 13.0], "optB88-vdW": [11.8, 12.0, 12.2], "RPBE": [12.8, 12.8, 12.9], "range": [1.1, 1.0, 0.8], "range_without_RPBE": [1.1, 1.0, 0.8]}}}, "in_rev-vdW-DF2": {"apart": {"AlFI*": "Al to 4 Al and 1 Ta; F to 1 Al", "AlI*": "Al to 4 Al and 1 Ta; I to 1 Al", "F*": "F to 2 Al"}, "along_the_path": {"before": {"eV_against_the_top_on_the_structures_mesh": -0.66, "parting_Al1–F2_Å": 1.83, "bonded": "Al to 4 Al and 1 Ta; F to 1 Al"}, "top": {"eV_against_the_top_on_the_structures_mesh": 0.0, "parting_Al1–F2_Å": 2.54, "bonded": "Al to 4 Al and 1 Ta; F to 2 Al"}, "after": {"eV_against_the_top_on_the_structures_mesh": -0.07, "parting_Al1–F2_Å": 2.91, "bonded": "Al to 3 Al and 1 Ta; F to 2 Al"}}, "at_the_top": {"bonds_to_the_slab_Å": {"Al1–Ta(s)": [2.56], "Al1–Al(s)": [2.8, 2.9, 2.94, 3.08], "F2–Al(s)": [1.84, 2.26]}, "own_bonds_Å": {"Al1–I3": 2.49}, "bader_charge_e": -0.8, "bader_charges_e": {"Al1": 0.86, "F2": -0.97, "I3": -0.69}, "work_function_eV": {"clean": 4.01, "with_it": 4.25}, "d_band_centre_of_the_bonded_atoms_when_clean_eV": 0.47, "largest_move_of_a_slab_atom_Å": 0.14, "wavenumbers_cm-1": "111i 11 26 88 108 114 162 387 431", "structure_Å": "Al1 0.00 0.00 1.30; F2 -0.48 -2.48 1.52; I3 0.46 0.30 3.73; Ta(s) -0.20 -0.11 -1.24; Al(s) 1.19 -2.30 0.01; Al(s) -1.57 2.13 0.02; Al(s) -1.61 -2.32 0.08; Al(s) 1.20 2.17 0.00"}}, "notes_on_the_results": {"doubts": ["AlI* moves an atom of the slab by 0.86 Å, so it doesn't simply lie on the face as that was cut."]}, "run_times": ["a search for a fragment's poses with the learned potential PET-MAD (87 atoms): 587 s on 16 vCPUs (Intel Xeon).", "a search for a step's saddles with the learned potential PET-MAD (87 atoms): 489 s on 16 vCPUs (AMD EPYC).", "rev-vdW-DF2 search for a saddle and its ends in our DFT code, with the learned potential PET-MAD choosing the steps (87 atoms): 648 s on 16 vCPUs (AMD EPYC).", "rev-vdW-DF2 relaxation of a slab in our DFT code (84 atoms): 35 s on 16 vCPUs (AMD EPYC).", "rev-vdW-DF2 single point on a slab in our DFT code, with a search for lower electronic states, 3 runs (84 to 87 atoms): 18 to 240 s each on 16 vCPUs (AMD EPYC).", "r²SCAN+rVV10 single point on a slab in our DFT code, with a search for lower electronic states, 2 runs (84 to 87 atoms): 126 to 170 s each on 16 vCPUs (AMD EPYC).", "optB88-vdW single point on a slab in our DFT code, with a search for lower electronic states, 2 runs (84 to 87 atoms): 29 to 55 s each on 16 vCPUs (AMD EPYC).", "RPBE single point on a slab in our DFT code, with a search for lower electronic states, 2 runs (84 to 87 atoms): 28 to 48 s each on 16 vCPUs (AMD EPYC, Intel Xeon).", "searches for saddles and their ends with a learned potential, and not DFT (87 atoms): 18 s on one shared H100.", "rev-vdW-DF2 force constants of an adsorbate by finite differences in our DFT code (87 atoms): 678 s on 16 vCPUs (AMD EPYC)."]}